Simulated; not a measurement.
{"property": "binding of a point defect to a dislocation", "host": "BP", "host_structure": "zinc-blende", "dislocation": "30° Shockley partial", "burgers_vector": "1/6⟨112⟩, 1.85 Å long", "line": "⟨110⟩", "glide_plane": "{111}", "core": "P core", "form": "glide set, with its core atoms paired along the line", "defect": "Ge in place of P", "series": ["Substitutes for P, and its vacancy, at the 30° Shockley partial (P core) in BP, by defect", "Ge in place of P at the dislocations of BP, by dislocation"], "definition": "The defect's energy in the perfect crystal less that at its best place found at the core, each over the same cell without it, so that a positive value means attraction. The defect is defined by the atoms added and removed, and may take any shape. The main value has the Fermi level at the middle of each method's own gap, and on each side the charge that HSE06 makes stable there, among those found. The cores' own bands keep their filling.", "cell": "A periodic cell of 576 atoms, 12.8 Å long along the line, has two straight dislocations of opposite sign, joined by a ribbon of intrinsic stacking fault. Each lies 15 Å from the nearest other, and the cell was strained to cancel its mean stress, except along the line. The two cores are chemically unlike, and can carry opposite charges, which shifts each one's electrostatic potential. One dislocation takes the defect.", "method": "Plane-wave PAW DFT in our DFT code, at 0 K, with no vibrations or spin–orbit coupling. Every run has a cutoff of 330 eV (the middle of its fade, and below the program's default for many elements) and Gaussian smearing of 0.01 eV. r²SCAN relaxed the structures, at its own lattice. The values in HSE06 and a dielectric-dependent r²SCAN hybrid (11.4% exact exchange, which is 1/ε∞ in r²SCAN) are single points on those. Each supercell's energy follows our DFT code's search for lower electronic states, magnetic ones included. The reference is a perfect supercell of 576 atoms with the same length along the line. Forces are under 0.02 eV/Å, at the k-point (¼, ¼, ¼). Charged cells have Kumagai and Oba's correction, with r²SCAN's static permittivity (a mean of 8.8), and the two cells are aligned by the potential at the atoms farthest from the cores. A charge counts only where our own test finds its carriers bound to the defect, and not spread through the cell or along a core. A carrier that only a hybrid's own relaxation would trap is missed.", "search": "At the core the learned potential PET-MAD made 62 relaxations, from unlike sites and from random leaps. At each charge of the main search another learned potential relaxed 40 starts. DFT relaxed 9 structures: the lowest of those and some sites picked for their strain or bonding, and at other charges its own lowest and some with a bond opened. The perfect crystal was searched likewise, with 3 in DFT.", "known_errors": "This kind of calculation missed its small check against measurements. In Si, r²SCAN binds neutral O 44% and neutral B 90% more strongly than measured, and neutral Au 53% more weakly, though measurements average over sites. A weaker check of sites, mostly against images of nitride alloys, passed with 9 of 10: in eight cases in GaN, AlN and diamond (four from one experiment) r²SCAN puts the solute on the observed side of the core, as its size alone would, and in GaN it picks the dislocation that gathers more Al, but not the one that gathers more Mg. Binding energies in other hosts, and the charge levels, are unchecked. In 15 repeats, a cell with 1.8 times the atoms changed r²SCAN's binding by 0.025 eV (3%) on average, and by up to 0.08 eV (20%) for a charged dopant in GaAs. In 5, a longer line changed it by 0.016 eV (1%) on average. In 29 random cases, two searches from different seeds, one twice as wide and neither with exchanges of atoms, gave main values within 0.05 eV in 25. For a vacancy and an interstitial in SiC they differed by 0.6 and 0.7 eV (19 and 66%). In 6 cases the energy at some charge differed by over 0.1 eV, so the other charges and the levels are less sure. On 67 bindings in 14 semiconductors, r²SCAN in VASP differed by 0.024 eV (2%) on average, and at most by 0.18 eV (43%), for Cu in InP. That leaves out five in which VASP ended in another spin state, and those in which it gave no value. In 58 tests of r²SCAN, PBEsol and RPBE on small cells, these settings gave forces within 0.5% of those at 600 eV with the default cores.", "doubts": ["A charged defect's binding here includes the electrostatic potential of a charged line, which depends on the distance to the other core, and in a real crystal on its screening."], "charge": {"at_the_core": -1, "in_the_perfect_crystal": -1}, "binding_energy_eV": {"r²SCAN": 0.92, "HSE06": 0.96, "dielectric-dependent r²SCAN hybrid": 0.95}, "agreement": "All find attraction. They span 0.04 eV, or 4% of their mean size.", "by_charge": {"+1": {"r²SCAN at the core": "leaves holes in a band", "r²SCAN in the perfect crystal": "leaves holes in a band"}, "0": {"r²SCAN at the core": "leaves holes in a band", "r²SCAN in the perfect crystal": "leaves holes in a band"}, "−1": {"r²SCAN at the core": "3 B + 1 P at 1.99–2.45 Å, 0.0 μB", "r²SCAN in the perfect crystal": "4 B at 2.04–2.05 Å, 0.0 μB", "binding_eV": {"r²SCAN": 0.92, "HSE06": 0.96}}}, "charge_levels": {"about": "Transitions between the charges that count, in eV above the perfect crystal's valence edge, so with no shallow, hydrogen-like ones. HSE06 has only the charges that r²SCAN makes stable in or near its gap, at the core or in the crystal. The core's are given only within the window in which the clean core stays neutral, as judged by the clean array's bands and by opening a bond to trap two carriers.", "r²SCAN": {"crystal's_gap": 1.42, "in_the_perfect_crystal": "none found", "window": [0.15, 1.15], "at_the_core": "none found", "binding_eV_with_the_Fermi_level_at_the_window's_ends": [0.92, 0.92]}, "HSE06": {"crystal's_gap": 1.96, "in_the_perfect_crystal": "none found", "window": [0.16, 1.68], "at_the_core": "none found", "binding_eV_with_the_Fermi_level_at_the_window's_ends": [0.96, 0.96]}}, "by_place": {"about": "r²SCAN's binding at each unlike place that it relaxed, with the charge −1 there and in the perfect crystal.", "columns": ["x from the core's middle (Å)", "y", "the clean site's volume (% over the crystal's)", "nearest atoms", "binding (eV)"], "rows": [[-0.1, -0.9, 9.4, "3 B + 1 P at 1.99–2.45 Å", 0.92], [0.0, -0.9, 10.0, "3 B + 1 P at 1.99–2.45 Å", 0.9], [-1.5, 1.9, 6.7, "4 B at 2.06–2.11 Å", 0.57], [0.9, -3.5, -5.1, "4 B at 1.99–2.06 Å", 0.07], [-8.9, 7.2, 0.0, "4 B at 2.04–2.05 Å", -0.02, "between the dislocations"]]}, "structures_in_r²SCAN": {"about": "Of the main states. Atoms are given in Å from the guest, with z along the line, and at the core y normal to {111}. The crystal's nearest neighbours are 1.96 Å apart. A Löwdin charge depends on its basis, and suits only a comparison of the two places.", "clean_core": {"period_ang": 6.42, "in_6.42_ang_of_line": {"rings_of_3_4_5_or_7_atoms": {"5": 3}, "atoms_without_their_four_usual_neighbours": {"P bonded to 3 B and 1 P": 2}}, "shortest_and_longest_bonds_ang": {"B–P": [1.9, 2.08], "P–P": [2.35, 2.35]}, "least_and_greatest_bond_angle_deg": [92, 123]}, "at_the_core": {"ang_from_the_core's_middle": 0.9, "side": "the extra half-plane's (compressed)", "clean_site's_Voronoi_volume_percent_over_the_crystal's": 9.4, "clean_site's_neighbours": {"B": 3, "P": 1}, "electron's_potential_energy_at_the_clean_site_over_the_far_atoms'_eV": -0.73, "nearest_atoms": "3 B + 1 P at 1.99–2.45 Å", "ang_off_its_site": 0.08, "host_atoms_that_moved_over_0.3_bonds": 0, "Lowdin_charge_e": 0.44, "moment_added_to_the_cell_muB": 0.0, "charge_correction_eV": 0.1, "atoms": ["Ge 0.00 0.00 0.00", "B -1.79 0.88 -0.02", "B 0.02 -1.99 -0.35", "B 1.74 0.84 -0.64", "P 0.05 -0.01 2.45", "P 2.72 0.17 0.96", "P 0.96 -2.59 1.20", "P -2.56 0.17 -1.68", "P -2.66 0.19 1.54", "P -1.81 -2.53 -0.23", "P -1.44 2.80 0.27", "B 1.77 0.81 2.55", "P 1.53 2.77 -0.94", "P 0.93 -2.50 -2.00", "B 0.04 -1.91 2.80", "B 2.75 -1.81 1.07", "P 2.65 0.16 -2.22", "B 0.51 3.39 0.56"]}, "in_the_perfect_crystal": {"nearest_atoms": "4 B at 2.04–2.05 Å", "ang_off_its_site": 0.0, "host_atoms_that_moved_over_0.3_bonds": 0, "Lowdin_charge_e": 0.44, "moment_added_to_the_cell_muB": 0.0, "charge_correction_eV": 0.1, "atoms": ["Ge 0.00 0.00 0.00", "B -0.96 0.68 -1.67", "B -0.96 0.68 1.67", "B 1.93 0.68 0.00", "B 0.00 -2.05 0.00", "P -0.01 0.01 -3.21", "P -0.01 0.01 3.21", "P -2.78 0.01 -1.62", "P -1.84 -2.63 0.00", "P -0.93 2.62 -1.62", "P 1.87 2.62 0.00", "P 2.79 0.01 1.60", "P -2.78 0.01 1.62", "P -0.94 2.62 1.62", "P 0.92 -2.64 1.60", "P 2.79 0.01 -1.60", "P 0.92 -2.64 -1.60"]}}, "run_times": ["r²SCAN relaxation of the host alone in the dipole's cell, with a search for lower electronic states, in our DFT code (576 atoms): 23 s on one H100.", "a search of a defect's sites and shapes, with the learned potential PET-MAD, 2 runs (576 atoms): 244 to 272 s each on 16 vCPUs (AMD EPYC).", "r²SCAN relaxation of the defect in the dipole's cell, with a search for lower electronic states, in our DFT code, 9 runs (576 atoms): 18 to 45 s each on one H100.", "relaxations with a learned potential, and not DFT, 6 runs (576 atoms): 3 to 9 s each on one shared H100.", "HSE06 single point of the defect in the dipole's cell, with a search for lower electronic states, in our DFT code (576 atoms): 33 s on one H100.", "HSE06 single point of the host alone in the dipole's cell, with a search for lower electronic states, in our DFT code (576 atoms): 33 s on one H100.", "r²SCAN relaxation of carriers that the clean core traps, in the dipole's cell, with a search for lower electronic states, in our DFT code, 2 runs (576 atoms): 20 to 26 s each on one H100.", "HSE06 single point of carriers that the clean core traps, in the dipole's cell, with a search for lower electronic states, in our DFT code (576 atoms): 36 s on one H100.", "dielectric-dependent r²SCAN hybrid single point of the defect in the dipole's cell, with a search for lower electronic states, in our DFT code (576 atoms): 42 s on one H100.", "dielectric-dependent r²SCAN hybrid single point of the host alone in the dipole's cell, with a search for lower electronic states, in our DFT code (576 atoms): 44 s on one H100.", "r²SCAN relaxation of the host alone in the perfect supercell, with a search for lower electronic states, in our DFT code (576 atoms): 20 s on one H100.", "r²SCAN relaxation of the defect in the perfect supercell, with a search for lower electronic states, in our DFT code, 3 runs (576 atoms): 20 to 32 s each on one H100.", "HSE06 single point of the defect in the perfect supercell, with a search for lower electronic states, in our DFT code (576 atoms): 34 s on one H100.", "HSE06 single point of the host alone in the perfect supercell, with a search for lower electronic states, in our DFT code (576 atoms): 32 s on one H100.", "dielectric-dependent r²SCAN hybrid single point of the defect in the perfect supercell, with a search for lower electronic states, in our DFT code (576 atoms): 48 s on one H100.", "dielectric-dependent r²SCAN hybrid single point of the host alone in the perfect supercell, with a search for lower electronic states, in our DFT code (576 atoms): 41 s on one H100."]}